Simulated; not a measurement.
{"property": "how strain changes a hop's barrier", "host": "rutile GeO2", "formula": "GeO2", "defect": "an interstitial Cr", "symbol": "Cr_i", "method": "Plane-wave PAW DFT, in a supercell of 144 sites with one k-point away from Γ, Gaussian smearing of 0.01 eV and no symmetry, at 0 K and without vibrations, dispersion or spin–orbit coupling. The starts are the lowest form and the highest saddle of the lowest path for long-range travel that a search with elastic bands had found in r²SCAN, without strain and with an older build. r²SCAN relaxed the atoms to 0.005 eV/Å without strain, and to 0.01 at each strain of the series. The saddle, to twice those forces, came from a minimum-mode search that tested its curvature and order once but not its ends, and was mostly followed by relaxations across that mode and our own Newton steps along it. HSE06 and PBEsol each moved the atoms again, without strain. Each method has its own lattice and elastic constants, and its cutoff's middle is 570 eV in r²SCAN, 510 eV in HSE06 and 510 eV in PBEsol. Each relaxed cell was searched for lower electronic states, with an open shell's net spin held. A strained one starts from the unstrained structure and magnetic order, so another form may come lower under strain. Dipoles come from the stress less the perfect supercell's, averaged over the defect's own symmetry. Charged formation energies have Kumagai and Oba's correction, with r²SCAN's static permittivity and its slope in the strain. Their dipoles take the band edge's own slope, in place of the program's estimated offset. A barrier is a plain difference of energies.", "known_error": "This kind missed its check against measurements. The main methods missed five measured migration volumes, all small, by 93% of their mean size on average. Only one was in a host with a gap, germanium, where r²SCAN has the right sign but over twice the size. No saddle's anisotropy was checked. A migration volume can depend on the supercell's size, mostly in oxides and Ge. In r²SCAN a larger supercell changed 13 of 77 migration volumes by over 10% and 0.5 Å³, with a median of 19% among those. Ten of them were among the 32 in oxides, and two among the five in Ge.", "definitions": "Strain and stress are positive in tension. The conventional cell's a lies along x and its b in the plane of x and y, and tensors are listed as xx, yy, zz, yz, xz and xy. The elastic dipole is minus the formation energy's slope in the strain, with the atoms' chemical potentials fixed. The relaxation volume is that energy's slope in the pressure, where 1 Å³ is 6.24 meV/GPa. It's the crystal's change of volume at a fixed number of sites. An atom's listed neighbours are only its nearest, and may leave out bonds that are over about a tenth longer. A charged defect's values depend on where its electrons go, and have the Fermi level tied to the valence band's top unless they name the conduction band. Where a strain splits either edge, dipoles and slopes take its mean. The barrier is the saddle's energy over the lowest form's, which needn't lie beside it, and leaves out the defect's formation. The migration dipole is the saddle's less the mean over the lowest form's orientations, and a positive migration volume means that pressure raises the barrier. Under biaxial strain the crystal is a film on the named plane with a free face, and under uniaxial stress a bar along the named direction with free sides, both by linear elasticity. Slopes are for the printed orientation under each equivalent plane or direction. The series takes at each sign the one that lowers the energy most, as if the defect could turn, and does so for the form and the saddle separately, so it gives the easiest copy of this hop, which needn't be enough for long-range travel. The barrier's slopes hold only while a strain splits the lowest form's orientations by less than kT.", "notes": ["Another saddle on the path lay within 0.15 eV of this one, and could become the highest under strain.", "Another path's top lay within 0.15 eV of this saddle, and could come lower under strain.", "This charge needn't be the stable one at a given Fermi level.", "Without strain, one such path runs only along one line, or any equivalent one, and the search found none as low that spreads further.", "All the methods share a supercell and k-point that needn't have the host's symmetry. Where an unpaired electron has nearly equal orbitals to choose from, that can pick one or turn the dipole."], "host_crystal": {"space_group": "P4_2/mnm", "a_b_c_Å": {"r²SCAN": [4.412, 4.412, 2.87], "HSE06": [4.408, 4.408, 2.861], "PBEsol": [4.428, 4.428, 2.884]}, "volume_per_atom_Å3": {"r²SCAN": 9.31, "HSE06": 9.27, "PBEsol": 9.42}, "bulk_modulus_GPa": {"r²SCAN": 241, "HSE06": 244, "PBEsol": 220}, "elastic_constants_in_r²SCAN_GPa": {"C11": 324, "C12": 181, "C13": 177, "C33": 581, "C44": 157, "C66": 259}, "band_gap_eV": {"r²SCAN": 2.5, "HSE06": 3.85, "PBEsol": 1.58}, "gap_under_pressure_meV_per_GPa": {"r²SCAN": 51.4, "HSE06": 52.8, "PBEsol": 51.4}}, "lowest_form": {"charge": 3, "net_spin_μB": 3, "structure_in_r²SCAN": {"point_group_within_0.04_Å": "2/m", "in_words": "One Cr lies between the sites, with 6 O at 1.85 to 1.98 Å and 2 Ge at 2.55 Å. The host's other largest moves are Ge by 0.34 Å and Ge by 0.34 Å. The largest moments, in μB, are 2.59 on Cr.", "nearest_atoms_Å": ["Cr 0.00 0.00 0.00", "O 0.97 1.57 0.00", "O -0.97 -1.57 0.00", "O -1.27 0.77 1.31", "O 1.27 -0.77 -1.31", "O -1.27 0.77 -1.31", "O 1.27 -0.77 1.31", "Ge -2.55 0.03 0.00", "Ge 2.55 -0.03 0.00"]}, "Bader_charges_and_volumes_in_r²SCAN": "Cr +1.79 e and 6.8 Å³; the perfect host's Ge +2.61 e and 5.9 Å³; the perfect host's O -1.31 e and 11.0 Å³", "elastic_dipole_eV": {"r²SCAN": [24.2, 39.8, 12.5, 0.0, 0.0, 4.9], "HSE06": [25.6, 40.4, 11.7, 0.0, 0.0, 5.2], "PBEsol": [20.8, 36.1, 12.3, 0.0, 0.0, 4.2]}, "relaxation_volume_Å3": {"r²SCAN": 19.2, "HSE06": 19.7, "PBEsol": 18.9}, "relaxation_volume_with_the_Fermi_level_at_the_conduction_band_Å3": {"r²SCAN": 43.9, "HSE06": 45.0, "PBEsol": 43.7}}, "saddle": {"charge": 3, "net_spin_μB": 3, "structure_in_r²SCAN": {"point_group_within_0.04_Å": "1", "in_words": "One Cr has 3 O at 1.78 to 1.87 Å and 1 O at 2.24 Å, and lies 0.80 Å from a site of Ge, which in the perfect crystal has 6 neighbours at a mean 1.89 Å. One Ge lies between the sites, with 4 O at 1.76 to 1.85 Å and 1 O at 2.04 Å. The host's other largest moves are O by 0.33 Å. The largest moments, in μB, are 2.63 on Cr.", "nearest_atoms_Å": ["Cr -1.35 0.15 0.10", "Ge 1.35 -0.15 -0.10", "O 0.63 1.45 -0.04", "O -1.50 0.91 1.70", "O 2.49 -1.53 -0.02", "O -2.00 -1.54 -0.05", "O 0.44 -0.94 -1.46", "O 0.29 -0.83 1.26", "O -1.49 0.79 -1.66", "O 2.79 0.65 -1.31"]}, "Bader_charges_and_volumes_in_r²SCAN": "Cr +1.84 e and 7.8 Å³; Ge +2.51 e and 5.9 Å³", "elastic_dipole_eV": {"r²SCAN": [21.3, 39.6, 27.3, 3.0, -1.5, -0.5], "HSE06": [21.8, 40.0, 27.0, 3.4, -1.1, -0.6], "PBEsol": [19.5, 36.4, 24.6, 3.5, -0.9, -0.2]}, "relaxation_volume_Å3": {"r²SCAN": 19.9, "HSE06": 19.9, "PBEsol": 20.0}, "relaxation_volume_with_the_Fermi_level_at_the_conduction_band_Å3": {"r²SCAN": 44.6, "HSE06": 45.3, "PBEsol": 44.7}}, "hop": {"largest_moves_between_its_ends": "Cr by (0.7, -0.3, 0.0) Å", "barrier_eV": {"r²SCAN": 1.73, "HSE06": 1.72, "PBEsol": 1.61}, "migration_dipole_eV": {"r²SCAN": [-10.6, 7.7, 14.9, 3.0, -1.5, -0.5], "HSE06": [-11.2, 7.1, 15.3, 3.4, -1.1, -0.6], "PBEsol": [-8.8, 8.0, 12.3, 3.5, -0.9, -0.2]}, "migration_volume_Å3": {"r²SCAN": 0.7, "HSE06": 0.3, "PBEsol": 1.1}, "slopes_of_the_barrier": {"meV_per_%_of_biaxial_strain": {"(0 0 1)": {"r²SCAN": 121, "HSE06": 134, "PBEsol": 85}}, "meV_per_%_of_strain_under_uniaxial_stress": {"[1 0 0]": {"r²SCAN": 167, "HSE06": 169, "PBEsol": 148}, "[0 1 0]": {"r²SCAN": -103, "HSE06": -95, "PBEsol": -105}}}, "classical_rates_with_an_assumed_prefactor_of_1e13_per_s": {"at_400_°C": {"log10_of_hops_per_s": {"r²SCAN": 0.1, "HSE06": 0.1, "PBEsol": 1.0}, "factor_at_1_GPa_of_pressure": {"r²SCAN": 0.93, "HSE06": 0.97, "PBEsol": 0.89}, "range_of_the_methods_in_decades": 0.9}}}, "agreement_of_the_methods": "Each of the defect's volumes and slopes has 3 methods. Of the 8 that aren't close to zero, they agree on every sign, and their range is a median 7% of the largest size.", "series_in_r²SCAN": {"hydrostatic_pressure": {"volume_change_%": [-1.5, 0.0, 1.5], "pressure_GPa": [3.79, 0.0, -3.44], "lowest_form": {"mean_distance_from_Cr_to_its_6_nearest_O_Å": [1.931, 1.938, 1.945]}, "saddle": {"mean_distance_from_Cr_to_its_3_nearest_O_Å": [1.817, 1.822, 1.827]}, "barrier_eV": [1.75, 1.73, 1.717]}, "biaxial_strain_on_(0 0 1)": {"strain_%": [-2.0, -1.0, 0.0, 1.0, 2.0], "stress_GPa": [-8.91, -4.21, 0.0, 3.72, 6.98], "volume_change_per_unit_strain": 1.39, "lowest_form": {"mean_distance_from_Cr_to_its_6_nearest_O_Å": [1.924, 1.93, 1.938, 1.946, 1.954]}, "saddle": {"mean_distance_from_Cr_to_its_3_nearest_O_Å": [1.819, 1.82, 1.822, 1.824, 1.827]}, "barrier_eV": [1.543, 1.622, 1.73, 1.859, 1.997]}, "uniaxial_stress_along_[1 0 0]_unless_another_is_named": {"strain_%": [-1.0, 0.0, 1.0], "stress_GPa": [-2.09, 0.0, 2.06], "volume_change_per_unit_strain": 0.37, "lowest_form": {"direction": ["[1 0 0]", null, "[0 1 0]"], "mean_distance_from_Cr_to_its_6_nearest_O_Å": [1.934, 1.938, 1.938]}, "saddle": {"direction": ["[1 0 0]", null, "[0 1 0]"], "mean_distance_from_Cr_to_its_3_nearest_O_Å": [1.823, 1.822, 1.824]}, "barrier_eV": [1.678, 1.73, 1.742]}}, "run_times": ["r²SCAN relaxation and search for lower states of the perfect supercell, in the DFT code (144 atoms): 155 s on 8 vCPUs (Intel Xeon).", "r²SCAN relaxation and search for lower states, in the DFT code (145 atoms): 350 s on 8 vCPUs (AMD EPYC 9755).", "r²SCAN relaxations and searches for lower states under strain of the perfect supercell, in the DFT code, 4 runs (144 atoms): 183 to 333 s each on 8 vCPUs (AMD EPYC).", "r²SCAN relaxations and searches for lower states under strain, in the DFT code (145 atoms): 1,810 s on 8 vCPUs (AMD EPYC 9755).", "r²SCAN saddle search and search for lower states, in the DFT code (145 atoms): 4,453 s on 8 vCPUs (Intel Xeon).", "r²SCAN saddle searches and searches for lower states under strain, in the DFT code (145 atoms): 4,616 s on 8 vCPUs (Intel Xeon).", "HSE06 relaxation and search for lower states of the perfect supercell, in the DFT code (144 atoms): 21 s on one H200.", "HSE06 relaxation and search for lower states, in the DFT code (145 atoms): 27 s on one H100.", "HSE06 saddle search and search for lower states, in the DFT code (145 atoms): 96 s on one H100.", "PBEsol relaxation and search for lower states of the perfect supercell, in the DFT code (144 atoms): 51 s on 8 vCPUs (AMD EPYC).", "PBEsol relaxation and search for lower states, in the DFT code (145 atoms): 127 s on 8 vCPUs (AMD EPYC 9755).", "PBEsol saddle search and search for lower states, in the DFT code (145 atoms): 1,106 s on 8 vCPUs (AMD EPYC 9755)."]}